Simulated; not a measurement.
{"formula": "MgGaAlS4", "space_group": "I-4", "property": "phonon spectrum", "method": {"name": "harmonic phonons by finite displacements in r²SCAN", "program": "The DFT code for the forces and phonopy 4.13 for the interpolation, with our own scripts for the force constants and sums", "known_error": "In our tests of r²SCAN on insulators without moments, the highest optical frequency at Γ, without any longitudinal shift, was typically 1.3% from the measured one (91 crystals) and the entropy at 298 K 1.2% (62), with nine in ten within about 6 and 4%, but one soft polar mode was 30% too low."}, "notes": ["The force constants are from frozen waves at 10 distinct wavevectors, on a superlattice that is at least 15 Å across.", "The LO–TO splitting is from Born charges and ε∞ found by perturbation theory with r²SCAN.", "The optical frequencies at Γ are without the shift of the longitudinal modes.", "The sums over the modes are given whether or not the crystal survives to each temperature, and leave out anharmonicity and thermal expansion.", "An instability between the calculated wavevectors could be missed, as could a weak one to a uniform strain.", "The Debye temperature is that of a Debye spectrum with the same mean frequency, and can lie far from the usual one, which rests on the sound waves.", "The dispersion's lines are in the reciprocal axes of the conventional cell, and run from Γ up to the wave that doubles the primitive cell. A point with * is interpolated, which is least sure for the lowest branches, and can make a real mode imaginary. At ζ = 0 the longitudinal modes have their shift for that direction.", "Wavevectors q are in the reciprocal axes of the conventional cell.", "The remaining notes are on the crystal's structure and ground state.", "The gap in r²SCAN is typically 20 to 30% too narrow, by our tests."], "structure": {"cell": {"a": 5.52, "c": 10.179}, "sites": [["Mg", "2a", 0, 0, 0], ["Ga", "2b", 0, 0, 0.5], ["Al", "2c", 0, 0.5, 0.25], ["S", "8g", 0.2314, 0.242, 0.3676]], "relaxed_in": "r²SCAN", "starting_structure": "a calculated one, made by putting other elements into a structure from the Materials Project or the Crystallography Open Database and relaxing it with the learned potential PET-OMat"}, "values": {"has_imaginary_modes": false, "highest_frequency_cm-1": 490, "optical_frequencies_at_gamma_cm-1": [125, 125, 138, 171, 171, 208, 214, 304, 312, 312, 324, 348, 348, 365, 365, 411, 448, 448], "highest_longitudinal_frequency_at_gamma_cm-1": 490, "frequencies_at_zone_boundary_cm-1": {"q = (1/2, 0, 1/2)": [61, 88, 110, 118, 127, 138, 153, 164, 205, 224, 263, 303, 312, 331, 350, 360, 371, 385, 418, 459, 478], "q = (1/2, 1/2, 0)": [70, 80, 96, 102, 114, 125, 144, 159, 212, 250, 287, 307, 313, 335, 347, 349, 369, 376, 423, 453, 471], "q = (0, 0, 1)": [92, 92, 110, 121, 121, 125, 139, 139, 182, 216, 289, 317, 317, 339, 341, 354, 354, 406, 457, 461, 461]}, "dispersion_cm-1": {"(ζ, 0, 0)": {"ζ = 0": [0, 0, 0, 125, 130, 138, 171, 173, 208, 214, 304, 312, 314, 324, 348, 365, 365, 382, 411, 448, 490], "ζ = 1/4*": [47, 50, 67, 120, 127, 141, 167, 168, 206, 216, 285, 309, 316, 328, 347, 363, 367, 384, 411, 452, 486], "ζ = 1/2": [77, 86, 92, 109, 128, 144, 159, 164, 204, 223, 268, 302, 312, 331, 346, 359, 374, 384, 419, 459, 479], "ζ = 3/4*": [86, 96, 103, 116, 126, 136, 140, 153, 192, 223, 279, 302, 316, 335, 348, 352, 366, 396, 439, 462, 470], "ζ = 1": [92, 92, 110, 121, 121, 125, 139, 139, 182, 216, 289, 317, 317, 339, 341, 354, 354, 406, 457, 461, 461]}, "(ζ, ζ, 0)": {"ζ = 0": [0, 0, 0, 125, 130, 138, 171, 173, 208, 214, 304, 312, 314, 324, 348, 365, 365, 382, 411, 448, 490], "ζ = 1/8*": [27, 39, 54, 124, 128, 137, 167, 171, 208, 216, 292, 311, 320, 324, 347, 363, 366, 384, 411, 449, 488], "ζ = 1/4": [51, 73, 90, 114, 122, 136, 150, 172, 210, 223, 285, 307, 313, 333, 346, 360, 366, 384, 413, 452, 482], "ζ = 3/8*": [65, 87, 99, 108, 112, 130, 137, 168, 211, 240, 287, 305, 311, 336, 346, 353, 368, 380, 418, 454, 474], "ζ = 1/2": [70, 80, 96, 102, 114, 125, 144, 159, 212, 250, 287, 307, 313, 335, 347, 349, 369, 376, 423, 453, 471]}, "(0, 0, ζ)": {"ζ = 0": [0, 0, 0, 125, 125, 139, 171, 171, 214, 216, 304, 312, 312, 348, 348, 348, 365, 365, 448, 448, 467], "ζ = 1/4*": [30, 30, 39, 125, 125, 135, 167, 167, 207, 221, 304, 313, 313, 337, 349, 349, 363, 377, 449, 449, 465], "ζ = 1/2": [58, 58, 76, 124, 124, 127, 157, 157, 197, 222, 301, 315, 315, 328, 351, 351, 357, 391, 454, 454, 463], "ζ = 3/4*": [81, 81, 105, 120, 123, 123, 145, 145, 188, 219, 293, 317, 317, 332, 349, 353, 353, 402, 458, 458, 459], "ζ = 1": [92, 92, 110, 121, 121, 125, 139, 139, 182, 216, 289, 317, 317, 339, 341, 354, 354, 406, 457, 461, 461]}}, "density_of_states": {"bin_width_cm-1": 25, "percent_of_modes": [0, 1, 5, 7, 9, 10, 6, 1, 6, 2, 1, 5, 8, 9, 10, 5, 3, 2, 7, 2]}, "mean_frequency_cm-1": 257, "mean_frequency_by_element_cm-1": {"Mg": 253, "Ga": 182, "Al": 337, "S": 257}, "debye_temperature_of_the_mean_frequency_K": 493, "widest_gap_cm-1": 9, "branch_groups": [{"branches": 8, "range_cm-1": [0, 173], "kinetic_energy_percent": {"S": 52, "Ga": 25, "Mg": 14}}, {"branches": 2, "range_cm-1": [182, 257], "kinetic_energy_percent": {"S": 77, "Al": 17}}, {"branches": 11, "range_cm-1": [263, 490], "kinetic_energy_percent": {"S": 57, "Al": 18, "Mg": 17}}], "zero_point_energy_meV_per_atom": 47.8, "vibrational_free_energy_meV_per_atom": {"50 K": 47, "100 K": 45, "200 K": 32, "298 K": 10, "600 K": -97, "1000 K": -297}, "vibrational_entropy_J_per_K_mol_atoms": {"50 K": 2.1, "100 K": 7.2, "200 K": 17.4, "298 K": 25.4, "600 K": 41.5, "1000 K": 54.0}, "isochoric_heat_capacity_J_per_K_mol_atoms": {"50 K": 4.5, "100 K": 10.7, "200 K": 18.4, "298 K": 21.5, "600 K": 24.0, "1000 K": 24.6}, "isochoric_specific_heat_at_298_K_J_per_g_K": 0.604, "mean_on_site_force_constant_N_per_m": {"Mg": 108, "Ga": 186, "Al": 215, "S": 152}, "rms_displacement_along_one_axis_at_298_K_Å": {"Mg": 0.114, "Ga": 0.098, "Al": 0.1, "S": 0.104}, "rms_displacement_along_one_axis_at_0_K_Å": {"Mg": 0.061, "Ga": 0.044, "Al": 0.053, "S": 0.053}, "rms_displacement_by_axis_at_298_K_Å": {"Mg": {"c": 0.129, "perpendicular to c": 0.106}, "Ga": {"c": 0.102, "perpendicular to c": 0.096}, "Al": {"c": 0.095, "perpendicular to c": 0.103}, "S": {"c": 0.108, "perpendicular to c": 0.102}}}, "ground_state": {"method": "r²SCAN", "program": "dft", "energy_above_hull_meV_per_atom": 8, "magnetic_order": "none"}, "notes_on_the_results": {"notes": ["The zone's boundary is listed only where a wave doubles the cell. The softest mode there has 47% of its kinetic energy on S, 31% on Ga and 12% on Al."]}, "run_times": {"this_property": ["r²SCAN single point, 117 runs: from 9 s (7 atoms, 4×4×4 k-mesh) to 31 s (28 atoms, 16 k-points) on 4 vCPUs (AMD EPYC), summing to 42 min.", "r²SCAN DFPT permittivity and Born charges with their ground state (7 atoms, 4×4×4 k-mesh, further k-points of its own for the field's response): 23 s on 4 vCPUs (AMD EPYC).", "phonopy, phonon spectrum and thermal properties from given force constants (7 atoms): 5 s on 4 vCPUs (Intel Xeon).", "phonopy, phonon density of states from given force constants (7 atoms): 3 s on 4 vCPUs (Intel Xeon).", "phonopy, phonon dispersion from given force constants (7 atoms): 2 s on 4 vCPUs (Intel Xeon).", "Together these used 2.8 vCPU-hours."]}}